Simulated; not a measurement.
{"series": "A film of tetragonal (P4mm) BaTiO₃ (001), 17 cation planes thick, ending in TiO₂, at −3% strain, between two like electrodes", "what_changes": "both electrodes", "about": "These values are gathered from the members' own records, and the series may have further members that aren't given here. A pair of members is compared in the methods that have both. The methods disagree on it if two put it in opposite orders, each by more than any stated margin, and it's otherwise too close to tell if one is within that margin. Signs are counted likewise. A percentage is null where the mean size is within the margin. Agreement between methods doesn't show that they're right.", "quantities": [{"quantity": "the electron barrier at the top electrode, with the polarisation pointing towards it, with HSE06's band edges, in eV", "methods_and_checks": ["Each is a shorted, periodic stack at 0 K, relaxed in r²SCAN+rVV10 in VASP from one domain, with interfaces that the learned potential PET-MAD proposed. The other methods are single points on that structure. The electrodes are strained onto the film, by amounts and in cells that can differ between members. An alloy is one ordered arrangement. A stack with an electrode of pure Fe, Co or Ni has collinear spin, and any other has no spin, even if it's magnetic. A barrier is the distance from the Fermi level to the film's band edge, extrapolated to its outermost cations along the straight line of the electrostatic potential at its middle's atoms, whose slope is the field. In a polar (001) fluorite that line is fitted with a tail from each face, which falls to 31% a plane, so its field is the one that the middle would have without the faces' distortions. The values with HSE06's edges are r²SCAN+rVV10's, moved by HSE06's shift of the edge in the film's bulk, so for one bulk their changes are r²SCAN+rVV10's own. These ideal interfaces miss our marks against measured ones, which are rough, oxidised and full of defects. Our 52 barriers with HSE06's edges are a mean of 0.6 eV (28%) off, counting three that we couldn't calculate as wholly wrong, and their changes between electrodes 0.47 eV (94%), with 71% of signs right. In GaN the Fermi level always came out too near the valence band, by up to 1.2 eV. In our own tests, HSE06 in the whole stack differed from its edges alone by a mean of 0.15 eV, and by up to 0.7 (25%). An electrode twice as thick moved two stacks' barriers by up to 0.07 eV (3%), and Quantum ESPRESSO matched VASP's PBEsol barriers to a mean of 0.01 eV (under 1%). Faces of nearly the same energy can have very different barriers, and the search can miss a lower one. Between HfO₂, Hf₀.₅Zr₀.₅O₂ and ZrO₂ on one electrode, beyond the usual shift between those films, 30% of the barriers differed by over 0.25 eV (14% of their mean), and the worst by 2.5 eV, which can reverse the change on switching. So such a difference may come from the face that was found, and not from the film or electrode."], "members": [{"member": "Pt(001)", "note": "Its cell has 15 Å², with an electrode strained by up to 2%. It has doubts on the k-mesh and carriers that may spill into the film in r²SCAN+rVV10.", "HSE06's edges on r²SCAN+rVV10's line-up": 0.42}, {"member": "SrO-ended SrRuO₃(001)", "note": "Its cell has 15 Å², with an electrode strained by up to 2%. It has doubts on the k-mesh, spin and carriers that may spill into the film in r²SCAN+rVV10.", "HSE06's edges on r²SCAN+rVV10's line-up": 0.39}]}, {"quantity": "the electron barrier at the top electrode, with the polarisation pointing towards it, in eV", "methods_and_checks": ["Each is a shorted, periodic stack at 0 K, relaxed in r²SCAN+rVV10 in VASP from one domain, with interfaces that the learned potential PET-MAD proposed. The other methods are single points on that structure. The electrodes are strained onto the film, by amounts and in cells that can differ between members. An alloy is one ordered arrangement. A stack with an electrode of pure Fe, Co or Ni has collinear spin, and any other has no spin, even if it's magnetic. A barrier is the distance from the Fermi level to the film's band edge, extrapolated to its outermost cations along the straight line of the electrostatic potential at its middle's atoms, whose slope is the field. In a polar (001) fluorite that line is fitted with a tail from each face, which falls to 31% a plane, so its field is the one that the middle would have without the faces' distortions. These ideal interfaces miss our marks against measured ones, which are rough, oxidised and full of defects. Our 52 barriers with HSE06's edges are a mean of 0.6 eV (28%) off, counting three that we couldn't calculate as wholly wrong, and their changes between electrodes 0.47 eV (94%), with 71% of signs right. In GaN the Fermi level always came out too near the valence band, by up to 1.2 eV. In our own tests, HSE06 in the whole stack differed from its edges alone by a mean of 0.15 eV, and by up to 0.7 (25%). An electrode twice as thick moved two stacks' barriers by up to 0.07 eV (3%), and Quantum ESPRESSO matched VASP's PBEsol barriers to a mean of 0.01 eV (under 1%). Faces of nearly the same energy can have very different barriers, and the search can miss a lower one. Between HfO₂, Hf₀.₅Zr₀.₅O₂ and ZrO₂ on one electrode, beyond the usual shift between those films, 30% of the barriers differed by over 0.25 eV (14% of their mean), and the worst by 2.5 eV, which can reverse the change on switching. So such a difference may come from the face that was found, and not from the film or electrode."], "members": [{"member": "Pt(001)", "note": "Its cell has 15 Å², with an electrode strained by up to 2%. It has doubts on the k-mesh and carriers that may spill into the film in r²SCAN+rVV10.", "r²SCAN+rVV10": 0.01, "PBEsol": -0.12, "LDA": -0.14, "RPBE": -0.09, "TASK": 0.12}, {"member": "SrO-ended SrRuO₃(001)", "note": "Its cell has 15 Å², with an electrode strained by up to 2%. It has doubts on the k-mesh, spin and carriers that may spill into the film in r²SCAN+rVV10.", "r²SCAN+rVV10": -0.02, "PBEsol": -0.2, "LDA": -0.24, "RPBE": -0.16, "TASK": 0.06}], "agreement": {"margin": 0.05, "all methods": {"on_each_member's_sign": {"agree": 0, "disagree": 2}, "on_each_pair's_order": {"agree": 0, "disagree": 0, "too_close_to_tell": 1}}, "PBEsol against r²SCAN+rVV10": {"on_each_member's_sign": {"agree": 0, "disagree": 0, "too_close_to_tell": 2}, "on_each_pair's_order": {"agree": 0, "disagree": 0, "too_close_to_tell": 1}, "mean_difference": -0.155, "mean_absolute_difference_as_percent_of_the_mean_size": null, "mean_absolute_difference_in_changes_between_members_as_percent_of_their_mean_size": null}, "LDA against r²SCAN+rVV10": {"on_each_member's_sign": {"agree": 0, "disagree": 0, "too_close_to_tell": 2}, "on_each_pair's_order": {"agree": 0, "disagree": 0, "too_close_to_tell": 1}, "mean_difference": -0.185, "mean_absolute_difference_as_percent_of_the_mean_size": null, "mean_absolute_difference_in_changes_between_members_as_percent_of_their_mean_size": null}, "RPBE against r²SCAN+rVV10": {"on_each_member's_sign": {"agree": 0, "disagree": 0, "too_close_to_tell": 2}, "on_each_pair's_order": {"agree": 0, "disagree": 0, "too_close_to_tell": 1}, "mean_difference": -0.12, "mean_absolute_difference_as_percent_of_the_mean_size": null, "mean_absolute_difference_in_changes_between_members_as_percent_of_their_mean_size": null}, "TASK against r²SCAN+rVV10": {"on_each_member's_sign": {"agree": 0, "disagree": 0, "too_close_to_tell": 2}, "on_each_pair's_order": {"agree": 0, "disagree": 0, "too_close_to_tell": 1}, "mean_difference": 0.095, "mean_absolute_difference_as_percent_of_the_mean_size": null, "mean_absolute_difference_in_changes_between_members_as_percent_of_their_mean_size": null}}}, {"quantity": "the electron barrier at the top electrode, with the polarisation pointing away from it, with HSE06's band edges, in eV", "methods_and_checks": ["Each is a shorted, periodic stack at 0 K, relaxed in r²SCAN+rVV10 in VASP from one domain, with interfaces that the learned potential PET-MAD proposed. The other methods are single points on that structure. The electrodes are strained onto the film, by amounts and in cells that can differ between members. An alloy is one ordered arrangement. A stack with an electrode of pure Fe, Co or Ni has collinear spin, and any other has no spin, even if it's magnetic. A barrier is the distance from the Fermi level to the film's band edge, extrapolated to its outermost cations along the straight line of the electrostatic potential at its middle's atoms, whose slope is the field. In a polar (001) fluorite that line is fitted with a tail from each face, which falls to 31% a plane, so its field is the one that the middle would have without the faces' distortions. The values with HSE06's edges are r²SCAN+rVV10's, moved by HSE06's shift of the edge in the film's bulk, so for one bulk their changes are r²SCAN+rVV10's own. These ideal interfaces miss our marks against measured ones, which are rough, oxidised and full of defects. Our 52 barriers with HSE06's edges are a mean of 0.6 eV (28%) off, counting three that we couldn't calculate as wholly wrong, and their changes between electrodes 0.47 eV (94%), with 71% of signs right. In GaN the Fermi level always came out too near the valence band, by up to 1.2 eV. In our own tests, HSE06 in the whole stack differed from its edges alone by a mean of 0.15 eV, and by up to 0.7 (25%). An electrode twice as thick moved two stacks' barriers by up to 0.07 eV (3%), and Quantum ESPRESSO matched VASP's PBEsol barriers to a mean of 0.01 eV (under 1%). Faces of nearly the same energy can have very different barriers, and the search can miss a lower one. Between HfO₂, Hf₀.₅Zr₀.₅O₂ and ZrO₂ on one electrode, beyond the usual shift between those films, 30% of the barriers differed by over 0.25 eV (14% of their mean), and the worst by 2.5 eV, which can reverse the change on switching. So such a difference may come from the face that was found, and not from the film or electrode."], "members": [{"member": "Pt(001)", "note": "Its cell has 15 Å², with an electrode strained by up to 2%. It has doubts on the k-mesh and carriers that may spill into the film in r²SCAN+rVV10.", "HSE06's edges on r²SCAN+rVV10's line-up": 1.05}, {"member": "SrO-ended SrRuO₃(001)", "note": "Its cell has 15 Å², with an electrode strained by up to 2%. It has doubts on the k-mesh, spin and carriers that may spill into the film in r²SCAN+rVV10.", "HSE06's edges on r²SCAN+rVV10's line-up": 1.85}]}, {"quantity": "the electron barrier at the top electrode, with the polarisation pointing away from it, in eV", "methods_and_checks": ["Each is a shorted, periodic stack at 0 K, relaxed in r²SCAN+rVV10 in VASP from one domain, with interfaces that the learned potential PET-MAD proposed. The other methods are single points on that structure. The electrodes are strained onto the film, by amounts and in cells that can differ between members. An alloy is one ordered arrangement. A stack with an electrode of pure Fe, Co or Ni has collinear spin, and any other has no spin, even if it's magnetic. A barrier is the distance from the Fermi level to the film's band edge, extrapolated to its outermost cations along the straight line of the electrostatic potential at its middle's atoms, whose slope is the field. In a polar (001) fluorite that line is fitted with a tail from each face, which falls to 31% a plane, so its field is the one that the middle would have without the faces' distortions. These ideal interfaces miss our marks against measured ones, which are rough, oxidised and full of defects. Our 52 barriers with HSE06's edges are a mean of 0.6 eV (28%) off, counting three that we couldn't calculate as wholly wrong, and their changes between electrodes 0.47 eV (94%), with 71% of signs right. In GaN the Fermi level always came out too near the valence band, by up to 1.2 eV. In our own tests, HSE06 in the whole stack differed from its edges alone by a mean of 0.15 eV, and by up to 0.7 (25%). An electrode twice as thick moved two stacks' barriers by up to 0.07 eV (3%), and Quantum ESPRESSO matched VASP's PBEsol barriers to a mean of 0.01 eV (under 1%). Faces of nearly the same energy can have very different barriers, and the search can miss a lower one. Between HfO₂, Hf₀.₅Zr₀.₅O₂ and ZrO₂ on one electrode, beyond the usual shift between those films, 30% of the barriers differed by over 0.25 eV (14% of their mean), and the worst by 2.5 eV, which can reverse the change on switching. So such a difference may come from the face that was found, and not from the film or electrode."], "members": [{"member": "Pt(001)", "note": "Its cell has 15 Å², with an electrode strained by up to 2%. It has doubts on the k-mesh and carriers that may spill into the film in r²SCAN+rVV10.", "r²SCAN+rVV10": 0.64, "PBEsol": 0.49, "LDA": 0.45, "RPBE": 0.53, "TASK": 0.8}, {"member": "SrO-ended SrRuO₃(001)", "note": "Its cell has 15 Å², with an electrode strained by up to 2%. It has doubts on the k-mesh, spin and carriers that may spill into the film in r²SCAN+rVV10.", "r²SCAN+rVV10": 1.45, "PBEsol": 1.09, "LDA": 1.04, "RPBE": 1.17, "TASK": 1.67}], "agreement": {"margin": 0.05, "all methods": {"on_each_member's_sign": {"agree": 2, "disagree": 0}, "on_each_pair's_order": {"agree": 1, "disagree": 0}}, "PBEsol against r²SCAN+rVV10": {"on_each_member's_sign": {"agree": 2, "disagree": 0}, "on_each_pair's_order": {"agree": 1, "disagree": 0}, "mean_difference": -0.255, "mean_absolute_difference_as_percent_of_the_mean_size": 24.4, "mean_absolute_difference_in_changes_between_members_as_percent_of_their_mean_size": 25.9}, "LDA against r²SCAN+rVV10": {"on_each_member's_sign": {"agree": 2, "disagree": 0}, "on_each_pair's_order": {"agree": 1, "disagree": 0}, "mean_difference": -0.3, "mean_absolute_difference_as_percent_of_the_mean_size": 28.7, "mean_absolute_difference_in_changes_between_members_as_percent_of_their_mean_size": 27.2}, "RPBE against r²SCAN+rVV10": {"on_each_member's_sign": {"agree": 2, "disagree": 0}, "on_each_pair's_order": {"agree": 1, "disagree": 0}, "mean_difference": -0.195, "mean_absolute_difference_as_percent_of_the_mean_size": 18.7, "mean_absolute_difference_in_changes_between_members_as_percent_of_their_mean_size": 21.0}, "TASK against r²SCAN+rVV10": {"on_each_member's_sign": {"agree": 2, "disagree": 0}, "on_each_pair's_order": {"agree": 1, "disagree": 0}, "mean_difference": 0.19, "mean_absolute_difference_as_percent_of_the_mean_size": 18.2, "mean_absolute_difference_in_changes_between_members_as_percent_of_their_mean_size": 7.4}}}, {"quantity": "the upward polarisation in the film's middle, as a share of the bulk's at the same strain, after relaxing from the upward state", "methods_and_checks": ["Each is a shorted, periodic stack at 0 K, relaxed in r²SCAN+rVV10 in VASP from one domain, with interfaces that the learned potential PET-MAD proposed. The other methods are single points on that structure. The electrodes are strained onto the film, by amounts and in cells that can differ between members. An alloy is one ordered arrangement. A stack with an electrode of pure Fe, Co or Ni has collinear spin, and any other has no spin, even if it's magnetic. The barriers' changes on switching also miss our mark. Eight are a mean of 0.7 eV (130%) from measured ones, which is worse than guessing no change. SrRuO₃'s screening length on BaTiO₃ is 2.1 and 3.4 times two measured ones. An electrode twice as thick moved two stacks' changes by 0.05 eV (14 and 10%). Faces of nearly the same energy can have very different barriers, and the search can miss a lower one. Between HfO₂, Hf₀.₅Zr₀.₅O₂ and ZrO₂ on one electrode, beyond the usual shift between those films, 30% of the barriers differed by over 0.25 eV (14% of their mean), and the worst by 2.5 eV, which can reverse the change on switching. So such a difference may come from the face that was found, and not from the film or electrode."], "members": [{"member": "Pt(001)", "note": "Its cell has 15 Å², with an electrode strained by up to 2%. It has doubts on the k-mesh and carriers that may spill into the film in r²SCAN+rVV10.", "r²SCAN+rVV10": 0.93}, {"member": "SrO-ended SrRuO₃(001)", "note": "Its cell has 15 Å², with an electrode strained by up to 2%. It has doubts on the k-mesh, spin and carriers that may spill into the film in r²SCAN+rVV10.", "r²SCAN+rVV10": 0.81}]}, {"quantity": "the top electrode's electron barrier with the polarisation pointing away from it, less that with it pointing towards it, in eV", "methods_and_checks": ["Each is a shorted, periodic stack at 0 K, relaxed in r²SCAN+rVV10 in VASP from one domain, with interfaces that the learned potential PET-MAD proposed. The other methods are single points on that structure. The electrodes are strained onto the film, by amounts and in cells that can differ between members. An alloy is one ordered arrangement. A stack with an electrode of pure Fe, Co or Ni has collinear spin, and any other has no spin, even if it's magnetic. A barrier is the distance from the Fermi level to the film's band edge, extrapolated to its outermost cations along the straight line of the electrostatic potential at its middle's atoms, whose slope is the field. In a polar (001) fluorite that line is fitted with a tail from each face, which falls to 31% a plane, so its field is the one that the middle would have without the faces' distortions. A cubic electrode on a perovskite starts from one registry in both polarities, and otherwise each polarity has its own lowest interfaces. A change in their bonding can outweigh the imperfect screening, and reverse the sign. The barriers' changes on switching also miss our mark. Eight are a mean of 0.7 eV (130%) from measured ones, which is worse than guessing no change. SrRuO₃'s screening length on BaTiO₃ is 2.1 and 3.4 times two measured ones. An electrode twice as thick moved two stacks' changes by 0.05 eV (14 and 10%). Faces of nearly the same energy can have very different barriers, and the search can miss a lower one. Between HfO₂, Hf₀.₅Zr₀.₅O₂ and ZrO₂ on one electrode, beyond the usual shift between those films, 30% of the barriers differed by over 0.25 eV (14% of their mean), and the worst by 2.5 eV, which can reverse the change on switching. So such a difference may come from the face that was found, and not from the film or electrode."], "members": [{"member": "Pt(001)", "note": "Its cell has 15 Å², with an electrode strained by up to 2%. It has doubts on the k-mesh and carriers that may spill into the film in r²SCAN+rVV10.", "r²SCAN+rVV10": 0.62, "PBEsol": 0.61, "LDA": 0.6, "RPBE": 0.61, "TASK": 0.68}, {"member": "SrO-ended SrRuO₃(001)", "note": "Its cell has 15 Å², with an electrode strained by up to 2%. It has doubts on the k-mesh, spin and carriers that may spill into the film in r²SCAN+rVV10.", "r²SCAN+rVV10": 1.47, "PBEsol": 1.3, "LDA": 1.27, "RPBE": 1.33, "TASK": 1.61}], "agreement": {"margin": 0.05, "all methods": {"on_each_member's_sign": {"agree": 2, "disagree": 0}, "on_each_pair's_order": {"agree": 1, "disagree": 0}}, "PBEsol against r²SCAN+rVV10": {"on_each_member's_sign": {"agree": 2, "disagree": 0}, "on_each_pair's_order": {"agree": 1, "disagree": 0}, "mean_difference": -0.09, "mean_absolute_difference_as_percent_of_the_mean_size": 8.6, "mean_absolute_difference_in_changes_between_members_as_percent_of_their_mean_size": 18.8}, "LDA against r²SCAN+rVV10": {"on_each_member's_sign": {"agree": 2, "disagree": 0}, "on_each_pair's_order": {"agree": 1, "disagree": 0}, "mean_difference": -0.11, "mean_absolute_difference_as_percent_of_the_mean_size": 10.5, "mean_absolute_difference_in_changes_between_members_as_percent_of_their_mean_size": 21.2}, "RPBE against r²SCAN+rVV10": {"on_each_member's_sign": {"agree": 2, "disagree": 0}, "on_each_pair's_order": {"agree": 1, "disagree": 0}, "mean_difference": -0.075, "mean_absolute_difference_as_percent_of_the_mean_size": 7.2, "mean_absolute_difference_in_changes_between_members_as_percent_of_their_mean_size": 15.3}, "TASK against r²SCAN+rVV10": {"on_each_member's_sign": {"agree": 2, "disagree": 0}, "on_each_pair's_order": {"agree": 1, "disagree": 0}, "mean_difference": 0.1, "mean_absolute_difference_as_percent_of_the_mean_size": 9.6, "mean_absolute_difference_in_changes_between_members_as_percent_of_their_mean_size": 9.4}}}, {"quantity": "the top electrode's effective screening length, in Å", "methods_and_checks": ["Each is a shorted, periodic stack at 0 K, relaxed in r²SCAN+rVV10 in VASP from one domain, with interfaces that the learned potential PET-MAD proposed. The other methods are single points on that structure. The electrodes are strained onto the film, by amounts and in cells that can differ between members. An alloy is one ordered arrangement. A stack with an electrode of pure Fe, Co or Ni has collinear spin, and any other has no spin, even if it's magnetic. A barrier is the distance from the Fermi level to the film's band edge, extrapolated to its outermost cations along the straight line of the electrostatic potential at its middle's atoms, whose slope is the field. In a polar (001) fluorite that line is fitted with a tail from each face, which falls to 31% a plane, so its field is the one that the middle would have without the faces' distortions. The effective screening length is ε₀ times the barrier's change on switching, over the displacement field's. A cubic electrode on a perovskite starts from one registry in both polarities, and otherwise each polarity has its own lowest interfaces. A change in their bonding can outweigh the imperfect screening, and reverse the sign. The barriers' changes on switching also miss our mark. Eight are a mean of 0.7 eV (130%) from measured ones, which is worse than guessing no change. SrRuO₃'s screening length on BaTiO₃ is 2.1 and 3.4 times two measured ones. An electrode twice as thick moved two stacks' changes by 0.05 eV (14 and 10%). Faces of nearly the same energy can have very different barriers, and the search can miss a lower one. Between HfO₂, Hf₀.₅Zr₀.₅O₂ and ZrO₂ on one electrode, beyond the usual shift between those films, 30% of the barriers differed by over 0.25 eV (14% of their mean), and the worst by 2.5 eV, which can reverse the change on switching. So such a difference may come from the face that was found, and not from the film or electrode."], "members": [{"member": "Pt(001)", "note": "Its cell has 15 Å², with an electrode strained by up to 2%. It has doubts on the k-mesh and carriers that may spill into the film in r²SCAN+rVV10.", "r²SCAN+rVV10": 0.058}, {"member": "SrO-ended SrRuO₃(001)", "note": "Its cell has 15 Å², with an electrode strained by up to 2%. It has doubts on the k-mesh, spin and carriers that may spill into the film in r²SCAN+rVV10.", "r²SCAN+rVV10": 0.16}]}, {"quantity": "the field along the polarisation, in MV/cm", "methods_and_checks": ["Each is a shorted, periodic stack at 0 K, relaxed in r²SCAN+rVV10 in VASP from one domain, with interfaces that the learned potential PET-MAD proposed. The other methods are single points on that structure. The electrodes are strained onto the film, by amounts and in cells that can differ between members. An alloy is one ordered arrangement. A stack with an electrode of pure Fe, Co or Ni has collinear spin, and any other has no spin, even if it's magnetic. A barrier is the distance from the Fermi level to the film's band edge, extrapolated to its outermost cations along the straight line of the electrostatic potential at its middle's atoms, whose slope is the field. In a polar (001) fluorite that line is fitted with a tail from each face, which falls to 31% a plane, so its field is the one that the middle would have without the faces' distortions. A cubic electrode on a perovskite starts from one registry in both polarities, and otherwise each polarity has its own lowest interfaces. A change in their bonding can outweigh the imperfect screening, and reverse the sign. The barriers' changes on switching also miss our mark. Eight are a mean of 0.7 eV (130%) from measured ones, which is worse than guessing no change. SrRuO₃'s screening length on BaTiO₃ is 2.1 and 3.4 times two measured ones. An electrode twice as thick moved two stacks' changes by 0.05 eV (14 and 10%). Faces of nearly the same energy can have very different barriers, and the search can miss a lower one. Between HfO₂, Hf₀.₅Zr₀.₅O₂ and ZrO₂ on one electrode, beyond the usual shift between those films, 30% of the barriers differed by over 0.25 eV (14% of their mean), and the worst by 2.5 eV, which can reverse the change on switching. So such a difference may come from the face that was found, and not from the film or electrode."], "members": [{"member": "Pt(001)", "note": "Its cell has 15 Å², with an electrode strained by up to 2%. It has doubts on the k-mesh and carriers that may spill into the film in r²SCAN+rVV10.", "r²SCAN+rVV10": -1.83, "PBEsol": -1.79, "LDA": -1.76, "RPBE": -1.8, "TASK": -2.0}, {"member": "SrO-ended SrRuO₃(001)", "note": "Its cell has 15 Å², with an electrode strained by up to 2%. It has doubts on the k-mesh, spin and carriers that may spill into the film in r²SCAN+rVV10.", "r²SCAN+rVV10": -4.35, "PBEsol": -3.84, "LDA": -3.78, "RPBE": -3.94, "TASK": -4.77}], "agreement": {"margin": 0.3, "all methods": {"on_each_member's_sign": {"agree": 2, "disagree": 0}, "on_each_pair's_order": {"agree": 1, "disagree": 0}}, "PBEsol against r²SCAN+rVV10": {"on_each_member's_sign": {"agree": 2, "disagree": 0}, "on_each_pair's_order": {"agree": 1, "disagree": 0}, "mean_difference": 0.275, "mean_absolute_difference_as_percent_of_the_mean_size": 8.9, "mean_absolute_difference_in_changes_between_members_as_percent_of_their_mean_size": 18.7}, "LDA against r²SCAN+rVV10": {"on_each_member's_sign": {"agree": 2, "disagree": 0}, "on_each_pair's_order": {"agree": 1, "disagree": 0}, "mean_difference": 0.32, "mean_absolute_difference_as_percent_of_the_mean_size": 10.4, "mean_absolute_difference_in_changes_between_members_as_percent_of_their_mean_size": 19.8}, "RPBE against r²SCAN+rVV10": {"on_each_member's_sign": {"agree": 2, "disagree": 0}, "on_each_pair's_order": {"agree": 1, "disagree": 0}, "mean_difference": 0.22, "mean_absolute_difference_as_percent_of_the_mean_size": 7.1, "mean_absolute_difference_in_changes_between_members_as_percent_of_their_mean_size": 15.1}, "TASK against r²SCAN+rVV10": {"on_each_member's_sign": {"agree": 2, "disagree": 0}, "on_each_pair's_order": {"agree": 1, "disagree": 0}, "mean_difference": -0.295, "mean_absolute_difference_as_percent_of_the_mean_size": 9.5, "mean_absolute_difference_in_changes_between_members_as_percent_of_their_mean_size": 9.9}}}]}